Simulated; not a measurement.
{"formula": "NiRh2Te4", "space_group": "Fd-3m", "property": "relaxed structure and formation energy", "method": {"name": "r²SCAN", "program": "dft", "known_error": "On compounds other than oxides and halides in our tests, it missed measured formation enthalpies by 0.06 eV per atom and volumes by 1.6% on average. Its competing phases and elements may have used any of our builds. Put on one zero, their energies agreed within 0.13 meV per atom in nine of ten, but about one magnetic run in fifty ended in another state."}, "notes": ["A learned potential took the relaxation's first steps, and DFT finished it. No distortion of lower symmetry was looked for, except any that an order of spins or orbitals brings, so the crystal may be unstable against one.", "The values with spin–orbit coupling rest on a further run, with no atom moved. All the others leave it out.", "The hull is built from a list of measured and predicted phases of these elements, in the same method. Most of those were relaxed by a learned potential and then loosely by DFT, which in a few left the potential's cell as it was.", "In our tests the cohesive energies of 22 transition metals missed by 0.4 eV per atom on average, and a compound carries its elements' errors in proportion.", "The states at the Fermi level are averaged over about 0.1 eV.", "The formation energy is relative to ferromagnetic fcc Ni, fcc Rh and trigonal Te."], "caution": "Some of these results are doubtful; see the notes after them.", "structure": {"origin_choice": 2, "cell": {"a": 10.85}, "sites": [["Ni", "8a", 0.125, 0.125, 0.125], ["Rh", "16d", 0.5, 0.5, 0.5], ["Te", "32e", 0.2555, 0.2555, 0.2555]], "relaxed_in": "r²SCAN", "before_relaxation": {"source": "a guess, made by putting other elements into another crystal's structure, and relaxing or resizing it with learned potentials", "space_group": "Fd-3m", "origin_choice": 2, "cell": {"a": 10.864}, "sites": [["Ni", "8a", 0.125, 0.125, 0.125], ["Rh", "16d", 0.5, 0.5, 0.5], ["Te", "32e", 0.2559, 0.2559, 0.2559]]}}, "values": {"formation_energy_eV_per_atom": -0.417, "energy_above_hull_meV_per_atom": 0, "cohesive_energy_eV_per_atom": 3.93, "band_gap_eV": 0.0, "states_at_fermi_level_per_eV_per_atom": 0.34, "unenhanced_sommerfeld_coefficient_mJ_per_K2_per_mol_of_atoms": 0.8, "density_g_per_cm3": 8.06, "volume_Å3_per_atom": 22.81, "magnetic_order": "none", "formation_energy_with_spin_orbit_eV_per_atom": -0.408, "band_gap_with_spin_orbit_eV": 0.0, "states_at_fermi_level_with_spin_orbit_per_eV_per_atom": 0.38, "dimensions_of_bonding": 3, "is_polar": false, "nearest_neighbours_Å": {"Ni–Te": 2.45, "Rh–Te": 2.65}, "neighbours": {"Ni": "4 Te at 2.45 Å [NiTe₄ tetrahedron]", "Rh": "6 Te at 2.65 Å [RhTe₆ octahedron]", "Te": "1 Ni at 2.45 Å and 3 Rh at 2.65 Å"}, "shortest_distances_of_other_pairs_Å": {"Rh–Rh": 3.84}, "lowest_mixture_of_other_formulas": [{"formula": "RhTe2", "space_group": "C2/m", "share_of_atoms": 0.857, "formation_energy_eV_per_atom": -0.469, "structure_is_by_analogy": true}, {"formula": "Ni", "share_of_atoms": 0.143}], "energy_above_that_mixture_meV_per_atom": -15}, "notes_on_the_results": {"notes": ["Through its 4 Te, Ni shares corners with 12 Rh. Through its 6 Te, Rh shares edges with 6 Rh, and corners with 6 Ni.", "The RhTe₂ in the mixture lies 37 meV per atom below a measured form, which is in space group Pa-3 (COD 4124648).", "Learned potentials relaxed some other structures of this formula and put them higher, and DFT didn't calculate them, so one may still be lower. The nearest is in space group C2/m, and is estimated to lie about 35 meV per atom higher.", "The relaxed crystal is itself among the listed phases, one built by analogy with a form of NiRh₂S₄.", "No lower state came from starting with parallel or opposed spins. The first, coarse run had moments, which died in the relaxation."]}, "run_times": {"relaxation_and_ground_state": ["The learned potential PET-OMat, first guess at the structure, which DFT may not use (14 atoms): 16 s on 4 vCPUs (AMD EPYC).", "r²SCAN single point, 8 runs (14 atoms): from 5 s (5×5×5 k-mesh, light settings) to 18 s (5×5×5 k-mesh, spin-polarised, light settings) on 4 vCPUs (AMD EPYC), summing to 79 s.", "r²SCAN single point (28 atoms, 64 k-points, spin-polarised, light settings): 17 s on 16 vCPUs (AMD EPYC).", "r²SCAN relaxation, 2 runs (14 atoms, 5×5×5 k-mesh, spin-polarised, 5 steps): 11 to 13 s each on 16 vCPUs (AMD EPYC).", "r²SCAN single point with band energies (14 atoms, 5×5×5 k-mesh, bands at 47 k-points): 12 s on 16 vCPUs (AMD EPYC).", "r²SCAN single point with density of states (14 atoms, 4×4×4 k-mesh, 8×8×8 k-mesh for the density of states): 20 s on 4 vCPUs (AMD EPYC).", "r²SCAN+SOC single point with density of states (14 atoms, 4×4×4 k-mesh, 8×8×8 k-mesh for the density of states): 19 s on 16 vCPUs (AMD EPYC).", "Together these used 27 vCPU-minutes."]}}